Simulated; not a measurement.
{"formula": "K2Mn(SO4)2·2H2O", "space_group": "P-1", "property": "the band gap in LAK, TASK, mTASK or HLE17, semilocal stand-ins for a hybrid", "method": {"name": "a meta-GGA made for gaps, starting from the crystal as relaxed in r²SCAN+U (U = 1.7 eV on Mn)", "program": "VASP 6.6.1", "settings": {"functional": "TASK"}, "run_in": "TASK", "in_general": "Each meta-GGA is self-consistent on the ground state's structure and magnetic order, without spin–orbit coupling. Against measured gaps, our mean signed errors for s–p semiconductors and for insulators over 4.5 eV were: TASK +0.1 and −0.5 eV, mTASK +0.4 and +0.5, LAK −0.2 and −2.4, HLE17 −0.3 and −1.7, and r²SCAN −0.6 and −2.5. All were low for oxides with empty d shells, and TASK averaged −0.7 in oxides and fluorides. VASP gives the levels, and our own scripts find the band edges. Any check in GPAW calls Libxc through a wrapper of our own for LAK and HLE17, and makes some of its PAW files afresh."}, "structure": {"cell": {"a": 6.543, "b": 7.312, "c": 10.693, "alpha": 72.76, "beta": 74.07, "gamma": 69.93}, "sites": [["K", "2i", 0.2102, 0.249, 0.0994], ["K", "2i", 0.2635, 0.733, 0.43], ["Mn", "2i", 0.2465, 0.0321, 0.7496], ["H", "2i", 0.1616, 0.4315, 0.7173], ["H", "2i", 0.2638, 0.6563, 0.8612], ["H", "2i", 0.3694, 0.6769, 0.7082], ["H", "2i", 0.3659, 0.3355, 0.7923], ["S", "2i", 0.2559, 0.7748, 0.075], ["S", "2i", 0.2679, 0.2274, 0.4138], ["O", "2i", 0.0746, 0.3693, 0.36], ["O", "2i", 0.1113, 0.8752, 0.1846], ["O", "2i", 0.142, 0.6585, 0.0417], ["O", "2i", 0.1903, 0.1068, 0.5468], ["O", "2i", 0.235, 0.7271, 0.7721], ["O", "2i", 0.2931, 0.3187, 0.729], ["O", "2i", 0.3087, 0.9327, 0.9558], ["O", "2i", 0.3929, 0.087, 0.323], ["O", "2i", 0.4165, 0.3324, 0.4255], ["O", "2i", 0.4646, 0.6446, 0.1184]], "relaxed_in": "r²SCAN+U (U = 1.7 eV on Mn)", "starting_structure": "a measured one from the Crystallography Open Database"}, "values": {"band_gap_in_TASK_in_eV": 5.58, "excess_of_the_least_direct_gap_over_the_band_gap_in_TASK_in_eV": 0}, "notes_on_the_results": {"notes": ["Band gap in TASK, by VASP, on the structure and in the magnetic order that r²SCAN+U gave: 5.58 eV, direct, at the zone-boundary point k = (0.5, 0.5, 0). Here k is in the reciprocal axes of the conventional cell.", "Band gap in r²SCAN+U itself, by our DFT code in the ground state: 4.80 eV, indirect, from the zone-boundary point k = (0.5, 0.5, 0) to Γ.", "Moments within atomic spheres in TASK: Mn 4.37 μB (r²SCAN+U has 4.29)."]}, "run_times": {"this_calculation": ["VASP, TASK ground state and band-edge search, including its r²SCAN start (38 atoms, 24 k-points, spin-polarised): 78 min on 16 vCPUs (AMD EPYC)."]}}